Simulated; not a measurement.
{"material": "amorphous SiO₂/largely crystalline HfO₂ with an oxide layer of Li", "family": "dipole layers between amorphous silica and largely crystalline hafnia", "design": {"dopant": "Li", "codopant": null, "share": 50}, "added_cations_1e14_per_cm2": {"Li": 7.26}, "method": "Learned potentials made this structure. NEP89 quenched the two films, and PET-MAD relaxed them, and then, with every mass set to 25 u, melted the middle of the stack at 5000 K, held it at 3200 K for 4.5 ps, cooled it to 1400 K in 9 ps and then to 100 K, and relaxed it. r²SCAN at 500 eV (PAW, Γ point, dipole correction) then relaxed it for up to 12 steps, towards 0.12 eV/Å. Atoms tagged 0 stayed where the potentials put them, and those tagged 2 moved as one body. The undoped stacks' and crystalline oxides' values were calculated beforehand in the DFT code, with the same PAW files. A threshold shift is the vacuum step of a blank, which is the same stack with a layer of HfO₂, less this stack's.", "check_against_measurements": "This method missed its check: for six elements, differences between mean shifts were 0.32 V off, where 0.25 was allowed and predicting no change gives 0.44. That supports a large change's direction, and not its size. The other quantities are unchecked. No measured shift was compared for Li.", "limits": "There is no silicon channel, gate metal or fixed charge, and the layer was put at the interface by hand. The potentials have no explicit long-range electrostatics. PET-MAD's energies favour large dipoles more than r²SCAN's do, so it probably exaggerates differences between layers. The slab's free faces can set its gap. The melt's height is fixed by an assumed volume for each oxide, which the added thickness mostly repeats.", "note": "This is one small glass. Its step scatters from glass to glass by 0.6 to 1.2 V, depending on the layer, so only the mean of many is a prediction. A state's shares are as the DFT code divides it among the atoms, and another division would give other shares.", "zero_of_the_shifts": "The blank only adds HfO₂ to HfO₂, which should shift nothing, yet its vacuum step lies 0.26 ± 0.05 V from that of the stack with no layer, for an unknown cause. So the zero of these shifts is unsure by about that much, and those from the blank were mostly more negative than the measured ones.", "threshold_shift_of_all_cells_V": {"mean": -0.852, "standard_error": 0.079, "cells": 126, "mean_from_the_stack_with_no_layer": -0.586}, "r2SCAN": {"vacuum_step_hafnia_less_silica_eV": -0.571, "slab_gap_eV": 4.37, "highest_filled_state_shares": {"Si": 0.04, "O": 0.94, "Hf": 0.0, "Li": 0.02}, "lowest_empty_state_shares": {"Si": 0.0, "O": 0.4, "Hf": 0.59, "Li": 0.01}, "threshold_shift_V": -1.224, "largest_force_left_eV_per_angstrom": 0.11, "dopants": {"Li": {"effective_coordination_number": 3.16, "oxygen_bond_angstrom": 1.965, "share_of_its_oxygens_on_Si": 0.48, "share_of_its_oxygens_on_Hf": 0.74}}, "Si_O_Si_bridges": 41, "oxygens_on_one_Si": 14, "O_O_bonds": 0}, "structure_from_the_learned_potentials": {"cell_angstrom": [10.5, 10.5, 27.0], "elements": "Si O O Si O O Si O O O O O O O O O O O Si Si O Si O O O O Si Si O O Si O O Si Si O Si O Si Si O O O O Si Si O O O O O O O Si Si O O O Si Si Si O O Si O O O Si O O O Si O O O O Hf O O O O Hf O O O O Hf O O O O O O Hf O Hf O O Hf O O O O Hf Hf Hf Hf Hf O Hf Hf Hf Hf O Hf Hf Hf O Hf O O O O Hf O Hf O O O O O O O O O O Hf O O Hf O Hf O O Li Li O Li O O Li Li Li Li Li O", "tags": "001001101000110110010000100110111011001001111000011011011100100101110101111211211112112222121222212212221121211121221122111221112212122211222112111111111111", "positions_angstrom": [[9.808, 4.388, 5.899], [6.827, 3.411, 7.693], [10.177, 7.52, 13.628], [0.954, 9.727, 6.347], [6.502, 7.398, 5.351], [4.841, 6.676, 9.744], [2.971, 4.529, 9.089], [2.878, 5.903, 8.255], [8.259, 7.787, 9.667], [0.759, 0.532, 5.361], [5.803, 4.938, 5.903], [9.678, 7.114, 7.355], [5.137, 5.251, 12.073], [4.473, 10.287, 10.884], [9.866, 4.404, 7.514], [3.287, 8.574, 9.004], [8.7, 2.384, 17.556], [4.779, 7.23, 7.188], [6.358, 0.833, 6.335], [7.086, 10.186, 13.013], [8.28, 4.0, 5.505], [10.03, 7.358, 5.791], [0.396, 3.266, 5.406], [7.738, 0.859, 7.233], [6.402, 4.027, 10.278], [0.888, 8.255, 5.665], [6.811, 3.658, 6.097], [9.343, 6.966, 10.603], [1.887, 9.704, 10.898], [4.859, 0.7, 7.051], [10.466, 4.35, 9.089], [2.904, 7.07, 12.188], [8.658, 4.142, 15.494], [3.263, 0.778, 7.485], [5.814, 3.244, 8.95], [2.973, 4.746, 10.704], [3.914, 7.117, 8.531], [10.159, 9.804, 7.369], [2.312, 3.563, 14.015], [6.037, 6.415, 6.546], [4.265, 3.652, 8.512], [9.844, 4.968, 12.97], [5.842, 1.661, 9.428], [1.502, 3.895, 8.816], [3.526, 5.581, 11.982], [0.844, 1.93, 6.212], [7.196, 6.24, 7.705], [6.655, 10.052, 5.354], [10.175, 5.834, 5.225], [9.214, 2.391, 12.684], [9.961, 5.816, 9.662], [2.39, 1.992, 6.775], [10.464, 8.046, 10.908], [5.476, 1.056, 10.892], [7.415, 8.677, 5.748], [6.308, 8.846, 13.405], [10.158, 3.537, 10.541], [3.057, 0.749, 9.078], [9.21, 0.554, 7.88], [8.287, 7.394, 8.123], [10.241, 3.54, 12.229], [6.299, 2.237, 5.49], [8.869, 8.301, 5.104], [3.181, 9.87, 9.966], [10.222, 1.77, 7.411], [5.06, 2.367, 11.776], [6.845, 0.288, 11.437], [5.9, 3.807, 11.858], [7.6, 8.695, 7.39], [9.105, 0.308, 9.47], [2.43, 9.941, 7.015], [9.029, 6.355, 13.354], [1.119, 2.624, 17.294], [9.351, 10.402, 18.243], [6.219, 4.85, 18.128], [6.29, 8.91, 21.885], [1.229, 4.729, 17.225], [3.05, 5.013, 18.109], [2.792, 8.913, 21.887], [6.614, 0.949, 13.927], [8.687, 10.004, 13.004], [6.425, 7.826, 15.162], [6.951, 3.684, 13.023], [4.537, 6.508, 19.883], [9.892, 7.848, 18.086], [1.439, 6.702, 16.617], [4.535, 2.51, 21.459], [9.788, 6.472, 21.844], [1.039, 9.232, 20.074], [2.789, 3.658, 21.896], [4.847, 6.545, 15.583], [6.286, 1.217, 21.83], [1.705, 4.312, 15.325], [2.789, 10.347, 20.354], [1.031, 1.262, 19.874], [6.291, 10.348, 20.357], [4.535, 1.257, 19.873], [1.09, 9.7, 13.635], [9.79, 10.352, 20.36], [9.79, 8.915, 21.892], [9.831, 4.936, 18.099], [4.54, 9.23, 20.068], [8.039, 1.261, 19.878], [4.54, 7.764, 21.464], [10.259, 1.232, 17.028], [8.164, 8.666, 17.889], [1.036, 2.51, 21.464], [1.279, 8.366, 17.683], [6.284, 3.658, 21.887], [9.879, 9.589, 14.636], [8.118, 4.198, 17.361], [4.965, 1.45, 15.263], [8.041, 7.764, 21.464], [6.441, 7.589, 17.328], [6.287, 5.098, 20.363], [2.787, 5.099, 20.369], [4.517, 9.857, 17.604], [2.59, 10.215, 18.26], [1.039, 7.766, 21.469], [9.787, 1.219, 21.834], [5.068, 9.838, 15.695], [8.195, 8.904, 15.841], [1.207, 3.154, 12.867], [9.789, 5.102, 20.37], [8.042, 6.51, 19.882], [7.984, 2.626, 14.412], [3.565, 8.004, 17.666], [6.431, 10.147, 18.276], [8.04, 3.984, 20.077], [8.043, 9.233, 20.071], [6.421, 2.661, 15.809], [2.789, 6.471, 21.84], [3.396, 2.41, 14.398], [2.785, 1.216, 21.825], [1.038, 3.985, 20.082], [6.292, 6.468, 21.834], [1.352, 8.337, 12.325], [3.055, 4.873, 13.369], [4.534, 3.981, 20.072], [8.037, 2.512, 21.464], [9.786, 3.661, 21.896], [4.715, 6.356, 17.575], [9.42, 1.082, 15.199], [1.035, 6.513, 19.886], [0.183, 9.688, 9.848], [7.601, 9.744, 9.845], [8.373, 6.6, 11.83], [6.208, 6.306, 10.758], [7.798, 6.552, 14.379], [0.582, 9.758, 16.362], [4.863, 3.006, 18.274], [2.839, 6.089, 15.041], [8.918, 1.061, 11.346], [2.548, 1.6, 17.918], [7.644, 1.068, 18.131], [4.287, 1.425, 17.118]]}, "structure_after_r2SCAN": {"cell_angstrom": [10.5, 10.5, 27.0], "elements": "Si O O Si O O Si O O O O O O O O O O O Si Si O Si O O O O Si Si O O Si O O Si Si O Si O Si Si O O O O Si Si O O O O O O O Si Si O O O Si Si Si O O Si O O O Si O O O Si O O O O Hf O O O O Hf O O O O Hf O O O O O O Hf O Hf O O Hf O O O O Hf Hf Hf Hf Hf O Hf Hf Hf Hf O Hf Hf Hf O Hf O O O O Hf O Hf O O O O O O O O O O Hf O O Hf O Hf O O Li Li O Li O O Li Li Li Li Li O", "tags": "001001101000110110010000100110111011001001111000011011011100100101110101111211211112112222121222212212221121211121221122111221112212122211222112111111111111", "positions_angstrom": [[9.808, 4.388, 5.899], [6.827, 3.411, 7.693], [10.23, 7.248, 13.489], [0.954, 9.727, 6.347], [6.502, 7.398, 5.351], [4.844, 6.662, 9.739], [2.974, 4.516, 9.063], [2.878, 5.903, 8.255], [8.282, 7.728, 9.671], [0.759, 0.532, 5.361], [5.803, 4.938, 5.903], [9.678, 7.114, 7.355], [5.212, 5.141, 12.068], [4.444, 10.269, 10.885], [9.866, 4.404, 7.514], [3.334, 8.59, 8.961], [8.729, 1.96, 17.291], [4.779, 7.23, 7.188], [6.358, 0.833, 6.335], [7.118, 9.861, 12.769], [8.28, 4.0, 5.505], [10.03, 7.358, 5.791], [0.396, 3.266, 5.406], [7.738, 0.859, 7.233], [6.437, 3.968, 10.242], [0.888, 8.255, 5.665], [6.811, 3.658, 6.097], [9.387, 6.867, 10.557], [1.892, 9.595, 10.855], [4.859, 0.7, 7.051], [10.49, 4.275, 9.048], [2.977, 6.881, 12.281], [8.719, 3.785, 15.314], [3.263, 0.778, 7.485], [5.806, 3.214, 8.936], [3.003, 4.684, 10.671], [3.914, 7.117, 8.531], [10.159, 9.804, 7.369], [2.342, 3.207, 13.79], [6.037, 6.415, 6.546], [4.265, 3.652, 8.512], [9.924, 4.712, 12.837], [5.823, 1.621, 9.375], [1.529, 3.855, 8.763], [3.592, 5.41, 11.99], [0.844, 1.93, 6.212], [7.196, 6.24, 7.705], [6.655, 10.052, 5.354], [10.175, 5.834, 5.225], [9.275, 2.133, 12.538], [10.062, 5.748, 9.634], [2.39, 1.992, 6.775], [10.497, 7.956, 10.848], [5.512, 0.979, 10.835], [7.415, 8.677, 5.748], [6.369, 8.486, 13.087], [10.13, 3.383, 10.402], [3.042, 0.743, 9.075], [9.21, 0.554, 7.88], [8.287, 7.394, 8.123], [10.278, 3.296, 12.073], [6.299, 2.237, 5.49], [8.869, 8.301, 5.104], [3.177, 9.858, 9.95], [10.222, 1.77, 7.411], [5.137, 2.275, 11.75], [6.857, 0.098, 11.253], [5.991, 3.707, 11.823], [7.6, 8.695, 7.39], [9.109, 0.248, 9.449], [2.43, 9.941, 7.015], [9.084, 6.068, 13.234], [1.174, 2.21, 17.055], [9.355, 9.962, 17.958], [6.218, 4.427, 17.84], [6.302, 8.453, 21.576], [1.231, 4.302, 16.969], [3.076, 4.57, 17.799], [2.803, 8.456, 21.578], [6.657, 0.588, 13.731], [8.722, 9.712, 12.74], [6.39, 7.491, 14.902], [7.082, 3.509, 12.93], [4.548, 6.05, 19.573], [9.895, 7.416, 17.788], [1.448, 6.284, 16.348], [4.546, 2.052, 21.15], [9.8, 6.014, 21.534], [1.05, 8.775, 19.764], [2.8, 3.201, 21.587], [4.841, 6.175, 15.291], [6.297, 0.76, 21.52], [1.638, 3.888, 15.074], [2.8, 9.89, 20.044], [1.042, 0.805, 19.564], [6.302, 9.891, 20.047], [4.546, 0.8, 19.564], [1.115, 9.491, 13.523], [9.801, 9.894, 20.05], [9.802, 8.458, 21.582], [9.85, 4.502, 17.852], [4.551, 8.773, 19.758], [8.05, 0.804, 19.568], [4.552, 7.306, 21.154], [10.311, 0.824, 16.816], [8.165, 8.229, 17.611], [1.047, 2.052, 21.154], [1.286, 7.936, 17.431], [6.295, 3.201, 21.577], [9.857, 9.26, 14.445], [8.127, 3.773, 17.163], [4.987, 1.066, 15.002], [8.053, 7.307, 21.155], [6.423, 7.188, 17.05], [6.298, 4.641, 20.053], [2.799, 4.642, 20.06], [4.536, 9.413, 17.306], [2.6, 9.779, 17.95], [1.051, 7.309, 21.159], [9.798, 0.762, 21.525], [5.094, 9.401, 15.39], [8.165, 8.572, 15.581], [1.278, 2.869, 12.584], [9.8, 4.644, 20.061], [8.053, 6.053, 19.572], [8.033, 2.288, 14.253], [3.571, 7.569, 17.373], [6.446, 9.717, 17.965], [8.051, 3.527, 19.767], [8.054, 8.775, 19.762], [6.415, 2.295, 15.589], [2.8, 6.014, 21.53], [3.411, 2.037, 14.158], [2.796, 0.759, 21.515], [1.049, 3.528, 19.772], [6.303, 6.011, 21.525], [1.416, 8.155, 12.24], [3.13, 4.546, 13.273], [4.545, 3.524, 19.762], [8.048, 2.055, 21.154], [9.797, 3.204, 21.586], [4.725, 5.922, 17.274], [9.451, 0.733, 14.989], [1.046, 6.055, 19.576], [0.193, 9.601, 9.826], [7.597, 9.669, 9.698], [8.42, 6.383, 11.733], [6.2, 6.344, 10.822], [7.838, 6.221, 14.234], [0.572, 9.346, 16.13], [4.859, 2.605, 17.94], [2.758, 5.786, 14.842], [8.956, 0.774, 11.306], [2.598, 1.165, 17.629], [7.674, 0.615, 17.815], [4.31, 0.975, 16.833]]}, "run_times": ["melt and quench of 2 cells with the learned potential PET-MAD, 64 runs (156 atoms): 1,979 to 5,468 s each on 4 vCPUs (AMD EPYC, Intel Xeon).", "r²SCAN relaxation, 126 runs (156 atoms): 79 to 797 s each on 16 vCPUs (AMD EPYC, Intel Xeon).", "HSE06 single point, 4 runs (156 atoms): 360 to 636 s each on 16 vCPUs (AMD EPYC, Intel Xeon)."]}